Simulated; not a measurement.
{"formula": "TaVO5", "space_group": "P4/n", "property": "lattice thermal conductivity", "of": {"temperature_K": 600}, "method": {"name": "the phonons' Boltzmann equation with three-phonon, four-phonon and isotope scattering, and wave-like tunnelling between branches, on forces from r²SCAN", "program": "The DFT code, phono3py 4.13 and FourPhonon 1.3, with our own scripts for the force constants", "known_error": "In our test of r²SCAN near 300 K on 7 crystals with such strongly damped phonons, it was typically a factor of 1.4 from the measured value, and mostly too low."}, "notes": ["The crystal is taken as perfectly ordered, and any mixing of its elements on one kind of site, as in a solid solution, would usually lower the conductivity, and greatly if their masses differ widely.", "The conductivity is a mean over directions, for the perfect lattice as it is at 0 K, whether or not that survives to this temperature.", "The force constants were fitted to the forces in 100 randomly displaced supercells, with Born charges found by perturbation theory with r²SCAN.", "The strongest bonds set the cubic forces' share, which says little of a loosely held atom.", "The carriers' medians are weighted by the heat that each mode carries, and that of the free path needn't be the product of the other two. These medians follow whichever modes still carry the heat, so more scattering can raise them.", "Branches are counted from the lowest at each wavevector.", "The phonons' mesh has 539 wavevectors, and a listed mode's share of the heat is that of all its equivalent wavevectors together. The modes nearest Γ also stand for the longer waves that the mesh misses, so their shares, and those of the lowest frequencies, depend on the mesh. The four-phonon rates are sampled at random, so the lifetime and share of a mode that is scattered mostly that way can be far off.", "Tunnelling between branches is in the conductivity, and is left out of the shares of the heat and of the medians.", "The grains' walls are taken to scatter every phonon. The values by axis within one grain have the bulk crystal's tunnelling.", "An element's sites are numbered in the order in which the structure lists them.", "Wavevectors q are in the reciprocal axes of the conventional cell.", "The values leave out spin–orbit coupling.", "The remaining notes are on the crystal's structure and ground state.", "In our tests on thirteen oxides of pentavalent V, the gap in r²SCAN was from 13% narrower than the measured one to 30% wider, and more often wider."], "caution": "Some of these results are doubtful; see the notes after them.", "values": {"conductivity_W_per_m_K": 3.0, "conductivity_by_axis_W_per_m_K": {"a": 3.1, "b": 3.1, "c": 2.6}, "isotopically_pure_conductivity_W_per_m_K": 3.0, "conductivity_in_100_nm_grains_W_per_m_K": 2.5, "conductivity_by_axis_within_one_100_nm_grain_W_per_m_K": {"a": 2.6, "b": 2.6, "c": 2.2}, "frequency_below_which_heat_is_carried_in_100_nm_grains_cm-1": {"50%": 81, "90%": 377}, "percent_of_heat_by_the_lowest_three_branches_in_100_nm_grains": 54, "lattice_thermal_diffusivity_mm2_per_s": 1.0, "isochoric_heat_capacity_MJ_per_m3_K": 2.89, "heat_carriers": {"median_free_path_nm": 6.9, "median_speed_km_per_s": 2.7, "median_lifetime_ps": 2.9, "percent_of_heat_capacity_that_carries_half_the_heat": 1.6}, "frequency_below_which_heat_is_carried_cm-1": {"50%": 68, "90%": 324}, "percent_of_heat_by_frequency_cm-1": {"0 to 100": 68, "100 to 200": 14, "200 to 300": 6, "300 to 400": 4, "400 to 500": 1, "500 to 600": 0, "600 to 700": 2, "over 700": 5}, "percent_of_heat_by_branch": {"1": 28, "2": 26, "3": 8, "4": 6, "5": 4, "6": 3, "7 to 42": 25}, "modes_that_carry_the_most_heat": [{"branch": 1, "at": "q = (1/7, 0, 0)", "equivalent_wavevectors": 4, "frequency_cm-1": 20, "speed_km_per_s": 2.8, "lifetime_ps": 55, "percent_of_heat": 5.5}, {"branch": 2, "at": "q = (1/7, 0, 0)", "equivalent_wavevectors": 4, "frequency_cm-1": 21, "speed_km_per_s": 3.0, "lifetime_ps": 45, "percent_of_heat": 5.3}, {"branch": 1, "at": "q = (1/7, 0, 1/11)", "equivalent_wavevectors": 8, "frequency_cm-1": 29, "speed_km_per_s": 2.7, "lifetime_ps": 24, "percent_of_heat": 4.1}, {"branch": 2, "at": "q = (1/7, 1/7, 1/11)", "equivalent_wavevectors": 8, "frequency_cm-1": 45, "speed_km_per_s": 3.5, "lifetime_ps": 10, "percent_of_heat": 2.6}, {"branch": 1, "at": "q = (1/7, 1/7, 0)", "equivalent_wavevectors": 4, "frequency_cm-1": 29, "speed_km_per_s": 2.9, "lifetime_ps": 24, "percent_of_heat": 2.2}, {"branch": 1, "at": "q = (0, 0, 1/11)", "equivalent_wavevectors": 2, "frequency_cm-1": 21, "speed_km_per_s": 2.6, "lifetime_ps": 43, "percent_of_heat": 2.1}, {"branch": 2, "at": "q = (0, 0, 1/11)", "equivalent_wavevectors": 2, "frequency_cm-1": 21, "speed_km_per_s": 2.6, "lifetime_ps": 43, "percent_of_heat": 2.1}, {"branch": 2, "at": "q = (1/7, 1/7, 0)", "equivalent_wavevectors": 4, "frequency_cm-1": 40, "speed_km_per_s": 3.8, "lifetime_ps": 12, "percent_of_heat": 2.0}], "heat_capacity_weighted_anharmonic_linewidth_percent_of_frequency": 5.5, "cubic_forces_at_classical_thermal_displacements_percent_of_harmonic": 20, "four_phonon_percent_of_heat_carrying_phonons_scattering": 19, "tunnelling_percent_of_conductivity": 20}, "structure": {"origin_choice": 2, "cell": {"a": 6.749, "c": 3.989}, "sites": [["Ta", "2c", 0.25, 0.25, 0.2886], ["V", "2a", 0.25, 0.75, 0], ["O", "2c", 0.25, 0.25, 0.7442], ["O", "8g", 0.0417, 0.719, 0.7636]], "relaxed_in": "r²SCAN", "starting_structure": "a calculated one from the Open Quantum Materials Database"}, "ground_state": {"method": "r²SCAN", "program": "dft", "energy_above_hull_meV_per_atom": 26, "magnetic_order": "none"}, "notes_on_the_results": {"notes": ["The conductivity would be 22% higher without four-phonon scattering, and unchanged in the relaxation-time approximation.", "Our own correction for the longest sound waves, which phono3py's mesh samples poorly, gives 10% of the conductivity.", "Tunnelling isn't calculated again for the mean values without four-phonon scattering, with one isotope of each element and in grains, but is held at 0.59 W/(m K).", "By the fitted force constants, the lowest optical mode at Γ is 73 cm⁻¹, moving the atoms mostly perpendicular to c, with 76% of its kinetic energy on Ta and 15% on O; and the lowest mode of the waves that double the cell, at Z, is 51 cm⁻¹, moving the atoms mostly perpendicular to c, with 40% of its kinetic energy on Ta, 37% on O (33% on O2) and 22% on V.", "At 600 K its phonons are strongly damped. Heat then also shifts their frequencies, which is left out, and can change the value by a third or more.", "A separate calculation of its harmonic spectrum, by frozen waves, found no imaginary mode at its own wavevectors.", "The remaining notes are on the crystal's structure and ground state.", "The crystal lies 26 meV per atom above another structure of this formula, a measured one (COD 1001386) in space group Pnma."]}, "run_times": {"this_property": ["Drawing of randomly displaced supercells: 2 s on 4 vCPUs (Intel Xeon).", "r²SCAN single point, 54 runs: from 16 s (42 atoms, 6 k-points) to 37 s (70 atoms, 4 k-points) on 4 vCPUs (AMD EPYC), summing to 25 min.", "r²SCAN single point, 50 runs: from 9 s (56 atoms, 2×2×2 k-mesh) to 21 s (70 atoms, 2×2×2 k-mesh) on 16 vCPUs (AMD EPYC), summing to 12 min.", "r²SCAN DFPT permittivity and Born charges with their ground state (14 atoms, 80 k-points, further k-points of its own for the field's response): 14 s on 16 vCPUs (AMD EPYC).", "phono3py and FourPhonon, phonon Boltzmann transport with three-phonon scattering and randomly sampled four-phonon processes, after a fit of force constants to given forces (14 atoms, 539 three-phonon q-points): 3.4 min on 16 vCPUs (AMD EPYC).", "Together these used 5.7 vCPU-hours."]}}